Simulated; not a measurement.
{"stack_from_the_bottom_up": "C54 TiSi2(001) | about 15 O atoms per nm² | C54 TiSi2(001)", "subject": "The electrical resistance and the adhesion of a join that holds foreign atoms, such as an etch, a precursor or the air leaves, as at the floor of a via in a chip's wiring.", "series": ["Conductors on both sides of about 15 O atoms per nm² (what changes is the conductor)", "C54 TiSi2(001) | about 15 O atoms per nm² | another conductor (what changes is that conductor, and with it the match of the lattices)", "O between two crystals of C54 TiSi2(001) (what changes is its amount)"], "method": {"structure": "Plane-wave PAW r²SCAN in our DFT code, at 0 K, with a smooth cutoff centred on 540 eV and no spin–orbit coupling. The slab has 108 atoms and 59 Å², with vacuum beyond it and a dipole correction. Its crystals share one plane lattice, at which each bulk was relaxed along the normal. Each lead's outer planes keep that bulk's spacing, and the upper ones move as one block. The rest was relaxed with 12 k-points in the plane and 0.2 eV of Gaussian smearing, without spin.", "search": "The learned potentials PET-MAD-XS and PET-MAD proposed forms, in 2,250 relaxations and short anneals. Those varied each crystal's translation and twin, the foreign atoms' places, those of a compound's unlike atoms, and the number of each lead's atoms at its face (by whole formula units), which come from or go to its bulk. The first, independent searches ended 0.00, 0.08, 0.20 and 0.46 J/m² over PET-MAD's lowest, and others went on from their forms, so a lower one may well exist. r²SCAN relaxed 12 forms, and the lowest that kept both leads' crystals whole is given, whose start PET-MAD had put 0.15 J/m² over its own. The faces, their orientation and the repeat were chosen, and the foreign atoms were kept at the join and from forming a gas's molecules, so their loss wasn't tried.", "resistance": "Landauer transmission at zero bias between two semi-infinite perfect crystals, from plane-wave PAW DFT in our DFT code, in r²SCAN, PBEsol and LAK (the meta-GGA of Lebeda, Aschebrock and Kümmel), all on one structure. The junction's potential comes from a slab of 207 atoms, with about 15 Å or more of each crystal, k-points that span 38 Å or more, a Gaussian smearing of 0.1 eV and no search for lower electronic states. Each crystal's potential comes from a bulk run of its own. The plane waves fade out smoothly around 540 eV in r²SCAN, 510 eV in PBEsol and 570 eV in LAK. The conductance per area, G, is averaged over the electrons' energies at 300 K, with the atoms at rest, and is summed over 100 inequivalent k-points in r²SCAN, on a fixed mesh of 14×14. With G₁ and G₂ the perfect crystals' ballistic conductances, the specific resistance is 1/G − (1/G₁ + 1/G₂)/2, a formula that takes the arriving electrons' directions to be randomised. 1 fΩ m² is 10⁻¹⁵ Ω m².", "adhesion": "The work of separation is the least that was found for a cut at the join, with the foreign atoms free to take any place on either face, so a fast crack may need more. The leads' atoms only relax after each such move, though that can rebuild a face. None comes from or goes to the bulk on parting, so the faces keep any vacancies of the join. The potentials relaxed 937 partings, and r²SCAN their best 5. Those came from two independent searches, whose works differed by 0.23 J/m² (22.3%). They tried other places for the foreign atoms only in cuts that ran among them or within about a plane of the nearest, though then from any depth, and only relaxed the other cuts. Each half keeps the stack's plane lattice, and was shaken and relaxed by r²SCAN, with no other search for reconstructions. The energies are single points with 28 k-points and 0.15 eV of smearing, extrapolated to none, each with a search for lower electronic states, which tries other magnetic orders in r²SCAN only. PBEsol and RPBE use r²SCAN's structures, scaled evenly to their own mean volume of the two leads."}, "checks_and_errors": {"resistance": "This method missed its lab check. On sharp joins of 27 pairs of elemental metals, the main method differed from the resistances measured in cold, mostly sputtered multilayers by a factor of 1.8 on average, with 16 too high, and several off by over threefold. A magnet counted by a quarter of the sum of its two spins' resistances. Without the 4 pairs that mix most in those samples the mean factor was 1.6. Where two pairs' measurements differ by over 75%, it ordered them rightly 83% of the time. Through a layer of h-BN it was many orders of magnitude under the one measurement, whose transferred sheet may not have been in clean contact. We found no usable measurement for a conducting liner, a residue or a compound's join. As a second code, SIESTA with TBtrans repeated 88 of our smaller junctions in PBEsol, on the same structures and by the same formula. Of those, 53 had a liner or residue, and 81 were drawn at random. It gave no result on 2 more. It hadn't finished 2 more. Our DFT code's whole resistance differed from SIESTA's by a median 1.9%, and by at most 17%.", "adhesion": "Works of adhesion missed our lab check, on 12 similar pairs, nearly all with Cu. Clean cells at 0 K differed from the measurements, most of which were made hot, by 99% of their size on average (10 too high).", "our_tests_of_these_stacks": "In 12 stacks, longer leads with refined k-points moved the resistance by under 4%, but by 9% through graphene. In eight, denser k-points moved the work by under 1%. The structure is far less sure. Nearly tied forms have differed twofold in resistance. In ten such joins a repeat of 1.6 to 2 times the area, with nearly the same amount, changed the resistance by a median 11% and by up to 33%. It changed the work by a median 11% and by up to 43%, except that the weakest join's doubled. Those changes include any misses of the searches. In 12 drawn at random, a search of twice the effort from another seed ended over 0.01 J/m² lower twice and higher twice, by up to 0.09 J/m² (about 4% of a typical work). ", "limits": "A join with foreign atoms is in the lowest form that was found with the conductors' faces free to rearrange, and not as a process would leave it. Leads of one conductor are aligned or twinned, so their clean join has no ordinary grain boundary and little or no resistance, whereas two conductors' has its own. The repeat is too small for wide islands. Semilocal functionals can make an oxide or a halide conduct too well."}, "layers_in_r²SCAN": {"lower TiSi2": {"crystal": "C54", "axes_of_its_indices_A": [4.8, 8.2, 8.5], "surface_cells": 3, "principal_strains_in_the_plane_percent": [0.0, 0.0], "strain_along_the_normal_percent": 0.0}, "O": {"atoms": {"O": 9}, "atoms_per_nm2": 15.3, "range_of_their_heights_A": 2.52}, "upper TiSi2": {"crystal": "C54", "axes_of_its_indices_A": [4.8, 8.2, 8.5], "surface_cells": 3, "principal_strains_in_the_plane_percent": [0.0, 0.0], "strain_along_the_normal_percent": 0.0, "least_angle_between_its_closest_rows_and_those_of_the_crystal_below_deg": 0}, "the_conductor's_atoms_at_the_join_beyond_two_perfect_faces": 9}, "resistance": {"by_method": {"r²SCAN": {"specific_resistance_fOhm_m2": 9.63, "conductance_per_fOhm_m2": 0.08708, "perfect_crystal's_ballistic_conductance_per_fOhm_m2": 0.539, "percent_of_channels_reflected": 83.8, "change_in_the_resistance_on_every_other_k_point_percent": -2.2}, "PBEsol": {"specific_resistance_fOhm_m2": 8.76, "conductance_per_fOhm_m2": 0.09422, "perfect_crystal's_ballistic_conductance_per_fOhm_m2": 0.538, "percent_of_channels_reflected": 82.5, "change_in_the_resistance_on_every_other_k_point_percent": -4.1}, "LAK": {"specific_resistance_fOhm_m2": 10.3, "conductance_per_fOhm_m2": 0.08254, "perfect_crystal's_ballistic_conductance_per_fOhm_m2": 0.543, "percent_of_channels_reflected": 84.8, "change_in_the_resistance_on_every_other_k_point_percent": -1.9}}, "range_across_methods_as_percent_of_their_mean": 15.9, "what_it_adds_to_a_via_of_10_by_10_nm_in_r²SCAN_ohm": 96.3}, "adhesion": {"the weakest cut": {"work_of_separation_J_m2": {"r²SCAN": 1.03, "PBEsol": 1.19, "RPBE": 0.5}, "O_atoms_on_each_half": {"lower": 9, "upper": 0}, "outer_layers_of_each_relaxed_half_ending_at_its_face": {"lower": "1 Si / 2 O + 2 Ti + 1 Si / 5 O + 2 Si + 1 Ti (over 0.8 Å) / 2 O", "upper": "6 Si + 3 Ti / 5 Si + 3 Ti / 2 Si / 1 Si"}, "work_functions_of_the_parted_faces_in_r²SCAN_eV": {"lower half": 4.83, "upper half": 4.56}}}, "other_low_forms": [{"r²SCAN_energy_over_the_given_form_J_m2": 0.044, "the_conductor's_atoms_at_the_join_beyond_two_perfect_faces": 0, "r²SCAN_specific_resistance_fOhm_m2": 14.1, "spin": "Unlike the given form's, its transmission has moments of up to 0.3 μB."}, {"r²SCAN_energy_over_the_given_form_J_m2": 0.058, "the_conductor's_atoms_at_the_join_beyond_two_perfect_faces": 3, "r²SCAN_specific_resistance_fOhm_m2": 15.0, "spin": "Unlike the given form's, its transmission has moments of up to 0.4 μB."}], "with_copper_for_comparison": {"Cu(111) | about 15 O atoms per nm² | Cu(111)": {"specific_resistance_fOhm_m2": {"r²SCAN": 2.24, "PBEsol": 2.09, "LAK": 2.35}, "work_of_separation_J_m2": {"r²SCAN": 0.81, "PBEsol": 0.86}, "notes": ["On parting, 12 Cu of the leads moved by over 1 Å (up to 3.9), and the work includes whatever that rebuilding gains."]}}, "bonds_and_charges_in_r²SCAN": {"O": {"its_atoms": {"O": {"atoms": 9, "mean_bader_charge_e": -1.54}}, "their_neighbours": {"O-O": {"shortest_A": 2.28}, "O-Si": {"shortest_A": 1.58, "within_2.12_A": {"for_each_atom": 1.2, "mean_A": 1.67}}, "O-Ti": {"shortest_A": 1.92, "within_2.53_A": {"for_each_atom": 1.7, "mean_A": 2.04}}}, "the_leads'_atoms_within_its_range_of_heights": {"Ti": {"atoms": 2, "mean_bader_charge_e": 1.76}, "Si": {"atoms": 4, "mean_bader_charge_e": 1.71}}, "the_leads'_atoms_that_it_touches_beyond_that_range": {"Ti": {"atoms": 5, "mean_bader_charge_e": 1.48}, "Si": {"atoms": 1, "mean_bader_charge_e": 1.03}}}, "the leads' deeper relaxed planes": {"lower TiSi2": {"Si": {"atoms": 12, "mean_bader_charge_e": -0.62}, "Ti": {"atoms": 6, "mean_bader_charge_e": 1.25}}, "upper TiSi2": {"Ti": {"atoms": 6, "mean_bader_charge_e": 1.25}, "Si": {"atoms": 12, "mean_bader_charge_e": -0.61}}}, "net_bader_charge_e_per_nm2": {"O": -23.5}}, "notes": ["From the bottom up, the repeat's layers of atoms around the O are 6 Si + 3 Ti / 6 Si + 3 Ti / 2 O + 2 Si + 2 Ti / 5 O + 2 Si / 2 O + 2 Si + 1 Ti / 6 Si + 3 Ti / 6 Si + 3 Ti, with 2.1, 2.1, 1.0, 1.4, 2.0 and 2.2 Å between their mean heights. The plane there that the fewest bonds between the leads' atoms cross has 7% as many as in the lower crystal, counting a bond as fading from 2.62 to 2.93 Å.", "On parting, 5 Si of the leads moved by over 1 Å (up to 1.5), and the work includes whatever that rebuilding gains."], "structure": {"about": "The relaxed slab. Its first 18 atoms and its next 18 are perfect crystal, which the lower and the upper lead continue.", "cell_A": [[8.2279, 0.0, 0.0], [-4.114, 7.1682, 0.0], [0.0, 0.0, 37.0]], "atoms_A": [["Si", 2.777, 4.779, 8.63], ["Si", -1.337, 2.389, 8.63], ["Si", 2.777, 0.0, 8.63], ["Si", 1.337, 2.389, 8.63], ["Si", 5.451, 0.0, 8.63], ["Si", 5.451, 4.779, 8.63], ["Ti", 0.0, 4.779, 8.63], ["Ti", 4.114, 2.389, 8.63], ["Ti", 0.0, 0.0, 8.63], ["Si", 3.394, 3.584, 6.5], ["Si", 7.508, 1.195, 6.5], ["Si", -0.72, 5.973, 6.5], ["Si", 0.72, 3.584, 6.5], ["Si", 4.834, 1.195, 6.5], ["Si", -3.394, 5.973, 6.5], ["Ti", 2.057, 5.973, 6.5], ["Ti", -2.057, 3.584, 6.5], ["Ti", 2.057, 1.195, 6.5], ["Ti", 4.463, 1.736, 28.019], ["Ti", 4.463, 6.515, 28.019], ["Ti", 0.349, 4.126, 28.019], ["Si", -0.988, 6.515, 28.019], ["Si", 3.126, 4.126, 28.019], ["Si", -0.988, 1.736, 28.019], ["Si", 1.686, 6.515, 28.019], ["Si", 5.8, 4.126, 28.019], ["Si", 1.686, 1.736, 28.019], ["Ti", 2.406, 0.542, 30.149], ["Ti", 2.406, 5.32, 30.149], ["Ti", 6.52, 2.931, 30.149], ["Si", -0.371, 5.32, 30.149], ["Si", 3.743, 2.931, 30.149], ["Si", 7.857, 0.542, 30.149], ["Si", 5.183, 0.542, 30.149], ["Si", -3.045, 5.32, 30.149], ["Si", 1.069, 2.931, 30.149], ["Si", -0.803, 5.865, 14.998], ["Si", 3.422, 3.607, 14.971], ["Si", -0.66, 1.152, 14.917], ["Si", -3.453, 6.05, 15.117], ["Si", 0.769, 3.548, 15.097], ["Si", 4.991, 1.22, 15.039], ["Ti", 2.041, 1.229, 15.057], ["Ti", 1.978, 5.981, 15.126], ["Ti", -2.011, 3.512, 15.117], ["Si", 2.793, 2.411, 12.912], ["Si", 6.868, 0.003, 12.91], ["Si", -1.344, 4.754, 12.909], ["Si", 1.328, 0.004, 12.896], ["Si", 1.332, 4.774, 12.95], ["Si", 5.47, 2.402, 12.884], ["Ti", 0.022, 2.41, 12.861], ["Ti", 4.104, 0.007, 12.968], ["Ti", 4.121, 4.809, 12.922], ["Si", 3.39, 1.188, 10.788], ["Si", 3.37, 5.978, 10.772], ["Si", -0.734, 3.587, 10.752], ["Si", 0.729, 1.181, 10.764], ["Si", 0.729, 5.984, 10.796], ["Si", 4.832, 3.59, 10.782], ["Ti", 2.047, 3.593, 10.786], ["Ti", 6.172, 1.198, 10.76], ["Ti", -2.058, 5.97, 10.772], ["Ti", 2.439, 5.268, 21.574], ["Ti", 6.519, 2.882, 21.431], ["Ti", 2.336, 0.601, 21.459], ["Si", 0.987, 6.32, 19.717], ["Si", 7.883, 0.571, 21.701], ["Si", -3.002, 5.271, 21.432], ["Si", 3.788, 2.845, 21.662], ["Si", 0.964, 2.952, 21.726], ["Si", 5.102, 0.589, 21.57], ["Ti", 4.465, 4.146, 23.699], ["Ti", 0.339, 1.737, 23.837], ["Ti", 0.342, 6.5, 23.696], ["Si", 3.104, 1.717, 23.752], ["Si", 3.136, 6.51, 23.732], ["Si", -0.966, 4.12, 23.692], ["Si", 5.795, 1.747, 23.722], ["Si", -2.445, 6.521, 23.722], ["Si", 1.68, 4.138, 23.758], ["Ti", 2.396, 2.929, 25.88], ["Ti", 6.526, 0.545, 25.868], ["Ti", -1.708, 5.319, 25.869], ["Si", 3.744, 0.54, 25.86], ["Si", 3.74, 5.308, 25.873], ["Si", -0.404, 2.959, 25.892], ["Si", 5.181, 2.933, 25.849], ["Si", 1.097, 0.516, 25.891], ["Si", 1.071, 5.335, 25.871], ["Si", -0.424, 5.353, 21.471], ["O", 0.862, 3.417, 18.29], ["Ti", 0.349, 1.961, 19.567], ["O", -1.85, 3.308, 17.088], ["Ti", -0.319, 4.622, 17.259], ["O", 0.288, 0.195, 18.105], ["O", 2.433, 1.227, 17.005], ["Si", 5.395, -0.005, 17.39], ["Si", 5.68, 2.221, 18.127], ["O", 6.667, 2.385, 19.433], ["O", 2.121, 0.924, 19.527], ["Ti", 2.466, 3.239, 17.233], ["Si", 3.496, 6.257, 17.207], ["O", 4.195, 2.78, 18.605], ["Si", 1.955, 0.137, 18.123], ["O", 3.477, 4.903, 18.162], ["Si", 3.989, 4.202, 19.676], ["O", -1.608, 5.832, 18.018]]}, "run_times": ["r²SCAN relaxation of a bulk crystal, in our DFT code (6 atoms): 31 s on 16 vCPUs (AMD EPYC).", "r²SCAN relaxation of the bulk crystals on their common plane lattice, in our DFT code (6 atoms): 42 s on 16 vCPUs (AMD EPYC).", "search for the stack's forms with the learned potentials PET-MAD-XS and PET-MAD, 7 runs (99 to 105 atoms): 1,256 to 4,617 s each on 16 vCPUs (AMD EPYC, Intel Xeon).", "r²SCAN relaxation of the stack, in our DFT code, 12 runs (99 to 108 atoms): 13 to 28 s each on one H200.", "r²SCAN single point of a strained bulk crystal, in our DFT code (6 atoms): 64 s on 16 vCPUs (AMD EPYC).", "r²SCAN single point, in our DFT code, 5 runs (47 to 108 atoms): 26 to 69 s each on one H200.", "search for the weakest cut with the learned potentials PET-MAD-XS and PET-MAD, 2 runs (108 atoms): 389 to 876 s each on 16 vCPUs (AMD EPYC).", "r²SCAN relaxation of one of the parted halves, in our DFT code, 10 runs (47 to 61 atoms): 8 to 19 s each on one H200.", "PBEsol relaxation of a bulk crystal, in our DFT code (6 atoms): 34 s on 16 vCPUs (AMD EPYC).", "PBEsol single point, in our DFT code, 3 runs (47 to 108 atoms): 13 to 31 s each on one H200.", "RPBE relaxation of a bulk crystal, in our DFT code (6 atoms): 42 s on 16 vCPUs (AMD EPYC).", "RPBE single point, in our DFT code, 3 runs (47 to 108 atoms): 12 to 27 s each on one H200.", "r²SCAN transmission in our DFT code, 3 runs (198 to 207 atoms): 79 to 160 s each on one H200.", "PBEsol transmission in our DFT code (207 atoms): 71 s on one H200.", "LAK transmission in our DFT code (207 atoms): 94 s on one H200."]}